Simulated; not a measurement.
{"formula": "SrGa2Si2O8", "space_group": "P2_1/c", "property": "point defect", "of": {"defect": "O vacancy", "site": ["O", "4e", 0.0115, 0.0689, 0.3098]}, "method": {"name": "r²SCAN supercell at one k-point, searched from several starting structures in PBEsol, corrected for its size, and set against HSE06's band edges", "program": "VASP 6.6.1, with our DFT code for the band edges and the permittivity, and pydefect 0.10.1 for the correction", "known_error": "Seven anion vacancies' levels were 0.6 eV from measured ones on average; formation energies were 0.5 eV off for Schottky and Frenkel pairs, nearly all in halides, and a like calculation of neutral oxygen vacancies was 0.8 eV off."}, "notes": ["The remaining notes are on the crystal's structure and ground state.", "The gap in r²SCAN is typically 20 to 30% too narrow, by our tests."], "caution": "Some of these results are doubtful; see the notes after them.", "values": {"host_band_gap_eV": 5.97, "stable_charges": [2, 0], "further_charges_may_be_stable": true, "transition_levels": [{"charges": "+2/0", "above_valence_band_eV": 2.69, "below_conduction_band_eV": 3.28}], "formation_energy_with_fermi_level_at_valence_band_top_eV": {"+2": -3.96, "+1": -0.47, "0": 1.41}, "formation_energy_with_fermi_level_in_mid_gap_eV": 1.41, "growth_for_these_energies": {"favours_the_defect": "most", "chemical_potentials_from_elements_at_0_K_eV": {"O": -3.59}, "in_equilibrium_with": ["elemental Ga", "solid SiO₂ from the Materials Project", "solid SrSiO₃ from the Materials Project"]}, "opposite_growth": {"chemical_potentials_from_elements_at_0_K_eV": {"O": -1.1}, "in_equilibrium_with": ["O₂ gas at 1000 K and 1 bar"], "adds_to_formation_energy_eV": 2.49}}, "structure": {"cell": {"a": 8.406, "b": 9.512, "c": 9.01, "beta": 90.72}, "sites": [["Sr", "4e", 0.2484, 0.0865, 0.1113], ["Ga", "4e", 0.0731, 0.6902, 0.0534], ["Ga", "4e", 0.4305, 0.0747, 0.7282], ["Si", "4e", 0.0595, 0.0817, 0.7435], ["Si", "4e", 0.4463, 0.7008, 0.062], ["O", "4e", 0.0115, 0.0689, 0.3098], ["O", "4e", 0.0593, 0.6285, 0.6232], ["O", "4e", 0.0635, 0.1932, 0.6074], ["O", "4e", 0.2365, 0.0741, 0.8197], ["O", "4e", 0.2747, 0.6441, 0.0067], ["O", "4e", 0.4261, 0.1965, 0.5727], ["O", "4e", 0.4382, 0.6363, 0.6193], ["O", "4e", 0.4842, 0.0985, 0.3058]], "relaxed_in": "r²SCAN", "starting_structure": "a calculated one from the Materials Project"}, "ground_state": {"method": "r²SCAN", "program": "our DFT code", "energy_above_hull_meV_per_atom": 0, "magnetic_order": "none"}, "notes_on_the_results": {"notes": ["Charges from +2 to 0 were calculated, in a supercell of 104 atoms whose images lie 12.2 Å apart. There, at one mean-value k-point, away from Γ, VASP relaxed ten defect structures with PBEsol, and then, with r²SCAN, the best at each charge that the defect held. A relaxation stops, often at its first step in the second functional, once it is predicted to gain under 4 meV more in the first or 8 meV in the second, and that gain is counted. One that runs out of steps may have up to 50 meV left. The size correction (after Kumagai and Oba) uses a static permittivity of 6.5 to 7.1 by axis. Of three sites it is on the one that is lowest at a charge of +2, by 1.33 and 1.63 eV in PBEsol. Its other charges were started only there, and on another site its levels may differ. Of the eight sites that O has, only three were calculated.", "Aligned by the mean electrostatic potential, HSE06's valence-band top lies 0.85 eV below r²SCAN's, and its conduction-band bottom 0.36 eV above r²SCAN's, whose gap is 4.76 eV with the supercell's settings. Unless it is said below, a deep level stays put while those edges move, so its depth changes by that edge's shift.", "The level (+2/0) takes more than one electron at once (negative U), and there the charge +1 lies 0.81 eV higher.", "At a charge of +2, one Ga atom nearby moves 1.4 Å away from the site, and then has 4 O at 1.78 to 2.02 Å. At a charge of 0, its nearest Si (at first 1.62 Å away) moves about 0.15 Å inwards, and its nearest Ga (at first 1.84 Å away) moves about 0.35 Å inwards.", "No run was made at a negative charge, since the search stops where PBEsol shows no level of the defect's own for more electrons, so such a state isn't ruled out.", "O₂ is taken as no richer than at 1000 K and 1 bar, and all else is at 0 K. With the Fermi level less than 1.98 eV above the valence-band top its energy is below zero, so it would form until it had pushed the Fermi level back.", "Only the nearest neighbours are listed, so longer bonds may be left out. HSE06 often makes so wide a gap too narrow, by a few tenths of an eV or, in the widest, by over 2 eV, so levels may lie further from one edge or both than is given, and one just inside the true gap may be missed. The edges' error also passes into the formation energies of charged states, and of those with a shallow or localised carrier.", "The remaining notes are on the crystal's structure and ground state.", "Learned potentials relaxed some other structures of this formula and put them higher, and DFT didn't calculate them, so one may still be lower."]}, "run_times": {"this_property": ["Our DFT code, r²SCAN single point (52 atoms, 16 k-points): 17 s on 16 vCPUs (Intel Xeon).", "Our DFT code, HSE06 single point (52 atoms, 8 k-points): 2.5 min on 32 vCPUs (Intel Xeon).", "Our DFT code, r²SCAN single point with band energies (52 atoms, 36 k-points, bands at 4 k-points): 33 s on 16 vCPUs (Intel Xeon).", "Our DFT code, r²SCAN DFPT Γ-point phonons, permittivity and Born charges with their ground state (52 atoms, 16 k-points, further k-points of its own for the field's response): 5.0 min on 16 vCPUs (Intel Xeon).", "pydefect, finite-size charge corrections, 8 runs: 2 to 4 s each on 4 vCPUs (AMD EPYC), summing to 21 s.", "Its runs, timed or not, include those on the perfect crystal, and any on an element, but not those behind its hull of competing phases."]}}